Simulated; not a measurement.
{"series": "In in the voids of amorphous Ti–Si–N with 43 to 50% N", "what_changes": "the share of Si", "about": "These values are gathered from the members' own records, and the series may have further members that aren't given here. A pair of members is compared in the methods that have both. The methods disagree on it if two put it in opposite orders, each by more than any stated margin, and it's otherwise too close to tell if one is within that margin. Signs are counted likewise. A percentage is null where the mean size is within the margin. Agreement between methods doesn't show that they're right.", "quantities": [{"quantity": "the mean solution energy of an extra atom that was put into a void, against its element, in eV", "methods_and_checks": ["Plane-wave PAW DFT, on paths that a learned potential proposed, in cells of 100 to 120 atoms that learned potentials quenched. The other methods are single points on them, and PBEsol's and RPBE's are scaled to their own volumes. This missed its check. It rests on three loose measurements of Cu's activation energy, with a mark of 25% on average. The last probably includes the energy of solution, and our mean top over the element is 58% under it. We found no value that we could use for amorphous Ta–N, Ta–Si–N, Ti–Si–N, W–N or a carbide. In 32 scored cases in metallic glasses the same barrier was on average 53% off, and too low in all. So these single hops' barriers and rates shouldn't be taken for those of long-range diffusion. No solution energy was checked. Sites differ, so in nitrides and carbides a case's mean solution energy has a standard error of about 0.24 eV (34% of its typical size), and its mean barrier one of 0.23 eV (18%). In other hosts those are 0.16 eV (26%) and 0.18 eV (16%)."], "members": [{"member": "amorphous TiN", "note": "3 of 4 places gave a value. Its record has doubts on 1 of 4 places.", "r²SCAN": 1.34, "PBEsol": 0.96, "RPBE": 1.66}, {"member": "amorphous Ti₄₂Si₈N₅₀"}, {"member": "amorphous Ti₃₅Si₂₂N₄₃"}]}, {"quantity": "the mean barrier of the lowest single hop that was found from where it came to rest, in eV", "methods_and_checks": ["Plane-wave PAW DFT, on paths that a learned potential proposed, in cells of 100 to 120 atoms that learned potentials quenched. The other methods are single points on them, and PBEsol's and RPBE's are scaled to their own volumes. This missed its check. It rests on three loose measurements of Cu's activation energy, with a mark of 25% on average. The last probably includes the energy of solution, and our mean top over the element is 58% under it. We found no value that we could use for amorphous Ta–N, Ta–Si–N, Ti–Si–N, W–N or a carbide. In 32 scored cases in metallic glasses the same barrier was on average 53% off, and too low in all. So these single hops' barriers and rates shouldn't be taken for those of long-range diffusion. No solution energy was checked. Sites differ, so in nitrides and carbides a case's mean solution energy has a standard error of about 0.24 eV (34% of its typical size), and its mean barrier one of 0.23 eV (18%). In other hosts those are 0.16 eV (26%) and 0.18 eV (16%)."], "members": [{"member": "amorphous TiN", "note": "3 of 4 places gave a value. Its record has doubts on 1 of 4 places.", "r²SCAN": 2.34, "PBEsol": 2.34, "RPBE": 2.03}, {"member": "amorphous Ti₄₂Si₈N₅₀", "r²SCAN": 2.36, "PBEsol": 2.24, "RPBE": 2.15}, {"member": "amorphous Ti₃₅Si₂₂N₄₃"}]}, {"quantity": "the mean energy at that hop's top, against the guest's element, in eV", "methods_and_checks": ["Plane-wave PAW DFT, on paths that a learned potential proposed, in cells of 100 to 120 atoms that learned potentials quenched. The other methods are single points on them, and PBEsol's and RPBE's are scaled to their own volumes. This missed its check. It rests on three loose measurements of Cu's activation energy, with a mark of 25% on average. The last probably includes the energy of solution, and our mean top over the element is 58% under it. We found no value that we could use for amorphous Ta–N, Ta–Si–N, Ti–Si–N, W–N or a carbide. In 32 scored cases in metallic glasses the same barrier was on average 53% off, and too low in all. So these single hops' barriers and rates shouldn't be taken for those of long-range diffusion. No solution energy was checked. Sites differ, so in nitrides and carbides a case's mean solution energy has a standard error of about 0.24 eV (34% of its typical size), and its mean barrier one of 0.23 eV (18%). In other hosts those are 0.16 eV (26%) and 0.18 eV (16%)."], "members": [{"member": "amorphous TiN", "note": "3 of 4 places gave a value. Its record has doubts on 1 of 4 places.", "r²SCAN": 3.67, "PBEsol": 3.3, "RPBE": 3.68}, {"member": "amorphous Ti₄₂Si₈N₅₀"}, {"member": "amorphous Ti₃₅Si₂₂N₄₃"}]}]}